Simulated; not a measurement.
{"material": "amorphous Ta₀.₈Y₀.₂O₂.₃ on GaN", "family": "amorphous insulators on GaN and silicon carbide", "design": {"channel": "GaN", "host": "Ta", "guest": "Y", "share": 0.2, "nitrogen": 0}, "what": "one cell of amorphous Ta₀.₈Y₀.₂O₂.₃", "formula": "Ta24Y6O69", "method": "Quenched from the melt with the learned potential PET-MAD, which also gave the vibrations, and relaxed with its cell in r²SCAN (our DFT code). The gap with vibrations is from one snapshot, so its difference from the gap at rest is noisy. A gap is at Γ. It passes over one filled level for every 20 anions, and up to as many empty ones that are spread over fewer than ten atoms. The optical permittivity is from r²SCAN in VASP.", "check_against_measurements": {"summary": "Barriers for holes were compared with 18 photoemission values from three groups, mostly of simple oxides on GaN. A change of insulator within one group's values was 0.63 eV off, against 1.03 eV for predicting no change, but among the metal oxides alone it was hardly better than predicting no change. Barriers for electrons failed the same check (1.6 eV off, no better than no change), and oxynitrides, the interface's own dipole and the other properties are unchecked.", "properties": {"barrier for holes": {"bar": "missed, with an error in a change of 0.63 eV, where 0.5 was allowed and predicting no change gives 1.03", "least_change_taken_as_resolved": "0.65 eV"}}, "failed": {"barrier for electrons": "an error in a change of 1.63 eV, against a bar of 0.50 and 1.60 for predicting no change"}}, "known_limit": "Against 12 measured cases on GaN and SiC, ten of this method's conduction edges were within about 0.8 eV, as often high as low. MgO's was about 3 eV too low, and that of an oxide of Al and Ti 1.5 eV too high. So a change in the barrier for electrons between insulators was no better than predicting none.", "caveats": ["By our own rule, a cell is partly crystallised if its cations' strongest Bragg peak is over half a perfect crystal's. Glassy ones have 0.15 to 0.4 of it, and some lie between.", "The hybrid's gaps of these glasses can miss those of real films by about 2 eV either way. Silica's is 9.9 eV against a measured 8.9 (Afanas'ev and Stesmans, 2000), and MgO's barriers on GaN are 2.3 eV for holes and 0.1 for electrons, against a measured 1.2 and 2.8 (Supardan and colleagues, 2019)."], "quench_ps": 13.8, "partly_crystallised": false, "density_g_cm3": 6.977, "optical_permittivity_zz": 4.049, "gap_ev": {"r2scan": 3.865, "hse06": 4.928, "dielectric_dependent_pbe0": 5.667, "dielectric_dependent_pbe0_with_vibrations": 5.478}, "cations": {"Ta": {"anions_around": 5.5, "median_bond_angstrom": 1.955}, "Y": {"anions_around": 6.833, "median_bond_angstrom": 2.328}}, "largest_force_left_ev_angstrom": 0.531, "structure_from_learned_potential": {"lattice_angstrom": [[11.459, 0.0, 0.0], [0.0, 11.459, 0.0], [0.0, 0.0, 11.459]], "sites_fractional": [["Ta", 0.404, 0.8583, 0.3826], ["Ta", 0.4949, 0.5516, 0.4043], ["Ta", 0.0298, 0.0169, 0.1756], ["Y", 0.6241, 0.9285, 0.5844], ["Y", 0.5268, 0.0621, 0.0227], ["O", 0.3772, 0.9305, 0.9722], ["O", 0.9875, 0.7002, 0.6262], ["Ta", 0.2933, 0.202, 0.2189], ["O", 0.9453, 0.1367, 0.5608], ["O", 0.4121, 0.835, 0.5762], ["O", 0.9073, 0.293, 0.0263], ["O", 0.1112, 0.7184, 0.0914], ["O", 0.8923, 0.0709, 0.094], ["Ta", 0.2141, 0.4522, 0.286], ["O", 0.2116, 0.9106, 0.7858], ["O", 0.6073, 0.0429, 0.1901], ["O", 0.4838, 0.0644, 0.6817], ["O", 0.2673, 0.6001, 0.2329], ["O", 0.5766, 0.8622, 0.0325], ["O", 0.4386, 0.3044, 0.5555], ["O", 0.8708, 0.6203, 0.3827], ["O", 0.9059, 0.4897, 0.5711], ["Ta", 0.7098, 0.6562, 0.7967], ["O", 0.0316, 0.0433, 0.3612], ["Ta", 0.9235, 0.397, 0.1485], ["O", 0.2808, 0.1261, 0.8514], ["Y", 0.306, 0.0012, 0.6315], ["Ta", 0.2368, 0.9922, 0.9239], ["O", 0.4849, 0.7143, 0.3859], ["O", 0.3788, 0.559, 0.7932], ["O", 0.8293, 0.1825, 0.8227], ["O", 0.7675, 0.8534, 0.4749], ["O", 0.2166, 0.7071, 0.6587], ["O", 0.044, 0.1576, 0.7917], ["O", 0.8574, 0.6579, 0.8579], ["Y", 0.6011, 0.3953, 0.1426], ["Ta", 0.9936, 0.6028, 0.4899], ["O", 0.7537, 0.0307, 0.6714], ["O", 0.4501, 0.5937, 0.5765], ["O", 0.3755, 0.8644, 0.2206], ["Ta", 0.8946, 0.1771, 0.3988], ["O", 0.1241, 0.5169, 0.4404], ["O", 0.6389, 0.4863, 0.4672], ["O", 0.7672, 0.0964, 0.3521], ["Ta", 0.474, 0.7644, 0.9608], ["Ta", 0.5824, 0.1247, 0.3348], ["Ta", 0.8374, 0.7876, 0.3497], ["O", 0.9063, 0.9053, 0.2465], ["Ta", 0.0764, 0.8053, 0.7139], ["O", 0.3501, 0.7124, 0.0521], ["O", 0.534, 0.9544, 0.4038], ["Ta", 0.1731, 0.2498, 0.7708], ["O", 0.0762, 0.7316, 0.8593], ["O", 0.4801, 0.2994, 0.7882], ["O", 0.0688, 0.4536, 0.218], ["O", 0.2831, 0.9783, 0.4358], ["O", 0.3633, 0.1454, 0.0847], ["Y", 0.7509, 0.911, 0.1188], ["Ta", 0.7502, 0.423, 0.5656], ["O", 0.4759, 0.4371, 0.0025], ["O", 0.7781, 0.4409, 0.1882], ["O", 0.1256, 0.9112, 0.5767], ["O", 0.7191, 0.7704, 0.2468], ["O", 0.7119, 0.0263, 0.9623], ["O", 0.9469, 0.5351, 0.0473], ["Ta", 0.9776, 0.6848, 0.9885], ["O", 0.7078, 0.5279, 0.6984], ["Ta", 0.1272, 0.9035, 0.4097], ["O", 0.018, 0.7738, 0.4153], ["O", 0.9657, 0.9288, 0.7433], ["O", 0.1441, 0.381, 0.683], ["O", 0.1415, 0.1399, 0.1867], ["O", 0.94, 0.2625, 0.2664], ["O", 0.5932, 0.6509, 0.9176], ["O", 0.8181, 0.3083, 0.4626], ["O", 0.241, 0.7731, 0.3695], ["O", 0.6555, 0.2396, 0.0214], ["O", 0.2055, 0.2948, 0.3606], ["Ta", 0.5386, 0.2181, 0.6403], ["Ta", 0.2446, 0.7525, 0.1843], ["Ta", 0.3976, 0.4146, 0.869], ["O", 0.2498, 0.3474, 0.8923], ["O", 0.3495, 0.4724, 0.4053], ["O", 0.1067, 0.9834, 0.0232], ["O", 0.2428, 0.184, 0.6344], ["O", 0.6032, 0.1397, 0.5041], ["O", 0.8826, 0.7987, 0.0381], ["O", 0.5979, 0.2742, 0.2854], ["Ta", 0.9005, 0.0788, 0.7071], ["Ta", 0.3756, 0.6937, 0.676], ["O", 0.4096, 0.1448, 0.3195], ["Ta", 0.7954, 0.1678, 0.9798], ["O", 0.3067, 0.3622, 0.1771], ["Y", 0.2561, 0.3533, 0.5325], ["O", 0.6732, 0.7817, 0.7081], ["O", 0.6841, 0.3035, 0.6553], ["O", 0.1402, 0.896, 0.2283], ["O", 0.4356, 0.7894, 0.8025], ["O", 0.5287, 0.5279, 0.2518]]}, "structure_after_r2scan": {"lattice_angstrom": [[11.27, 0.464, -0.057], [0.464, 10.69, 0.189], [-0.057, 0.189, 11.838]], "sites_fractional": [["Ta", 0.3989, 0.8819, 0.3784], ["Ta", 0.4952, 0.557, 0.372], ["Ta", 0.0106, 0.0117, 0.212], ["Y", 0.6124, 0.9023, 0.6127], ["Y", 0.5381, 0.0932, 0.0078], ["O", 0.4122, 0.9637, 0.9015], ["O", 0.028, 0.6936, 0.652], ["Ta", 0.2722, 0.2025, 0.2105], ["O", 0.9279, 0.1158, 0.5492], ["O", 0.424, 0.8309, 0.5764], ["O", 0.9345, 0.2497, 0.023], ["O", 0.0997, 0.7004, 0.0791], ["O", 0.9037, 0.0193, 0.0876], ["Ta", 0.2013, 0.4656, 0.2843], ["O", 0.2087, 0.9401, 0.795], ["O", 0.6187, 0.0476, 0.1945], ["O", 0.4801, 0.0593, 0.6593], ["O", 0.256, 0.6237, 0.2317], ["O", 0.561, 0.864, 0.049], ["O", 0.4366, 0.3395, 0.6603], ["O", 0.8669, 0.5969, 0.4599], ["O", 0.9116, 0.4695, 0.6291], ["Ta", 0.7097, 0.663, 0.8019], ["O", 0.0253, 0.0413, 0.3745], ["Ta", 0.9375, 0.3687, 0.1361], ["O", 0.1658, 0.1667, 0.8741], ["Y", 0.3009, 0.0012, 0.628], ["Ta", 0.2545, 0.0313, 0.9432], ["O", 0.4957, 0.7274, 0.3911], ["O", 0.4528, 0.5432, 0.7811], ["O", 0.81, 0.1827, 0.8307], ["O", 0.7593, 0.8486, 0.4998], ["O", 0.2503, 0.7158, 0.7116], ["O", 0.9916, 0.2326, 0.7205], ["O", 0.8577, 0.605, 0.8583], ["Y", 0.6007, 0.4222, 0.1154], ["Ta", 0.0197, 0.5689, 0.5498], ["O", 0.7117, 0.0779, 0.6533], ["O", 0.4023, 0.5667, 0.5479], ["O", 0.3533, 0.8633, 0.2262], ["Ta", 0.8807, 0.1799, 0.4026], ["O", 0.1401, 0.5126, 0.4374], ["O", 0.6369, 0.4938, 0.4437], ["O", 0.738, 0.1151, 0.3867], ["Ta", 0.4854, 0.7833, 0.9419], ["Ta", 0.5719, 0.1358, 0.3248], ["Ta", 0.8367, 0.7688, 0.3872], ["O", 0.8859, 0.9017, 0.2776], ["Ta", 0.0955, 0.8267, 0.7404], ["O", 0.35, 0.7317, 0.0162], ["O", 0.5312, 0.9719, 0.4199], ["Ta", 0.1408, 0.2882, 0.742], ["O", 0.0489, 0.7487, 0.8714], ["O", 0.5274, 0.221, 0.828], ["O", 0.0421, 0.4455, 0.2414], ["O", 0.2693, 0.9968, 0.4392], ["O", 0.3358, 0.1286, 0.0543], ["Y", 0.7428, 0.8797, 0.1384], ["Ta", 0.76, 0.457, 0.5574], ["O", 0.4668, 0.3929, 0.9863], ["O", 0.7912, 0.445, 0.1448], ["O", 0.1239, 0.9093, 0.5874], ["O", 0.7271, 0.7387, 0.2806], ["O", 0.7156, 0.0059, 0.9717], ["O", 0.0029, 0.4791, 0.0229], ["Ta", 0.9702, 0.6499, 0.9832], ["O", 0.6865, 0.5867, 0.6608], ["Ta", 0.1298, 0.8777, 0.4308], ["O", 0.0185, 0.751, 0.4367], ["O", 0.9571, 0.9548, 0.7465], ["O", 0.1363, 0.4398, 0.6427], ["O", 0.134, 0.1242, 0.18], ["O", 0.9234, 0.2116, 0.2446], ["O", 0.6131, 0.6481, 0.9389], ["O", 0.845, 0.3416, 0.4463], ["O", 0.263, 0.7681, 0.4219], ["O", 0.6752, 0.2404, 0.0344], ["O", 0.2207, 0.2842, 0.3496], ["Ta", 0.5616, 0.2088, 0.6419], ["Ta", 0.2346, 0.7701, 0.1371], ["Ta", 0.4275, 0.378, 0.8368], ["O", 0.2642, 0.3677, 0.8327], ["O", 0.3654, 0.45, 0.3657], ["O", 0.1751, 0.9317, 0.0412], ["O", 0.2331, 0.2034, 0.6372], ["O", 0.5326, 0.2152, 0.4863], ["O", 0.8519, 0.731, 0.0578], ["O", 0.5674, 0.2931, 0.2568], ["Ta", 0.8746, 0.1037, 0.6985], ["Ta", 0.4026, 0.675, 0.6678], ["O", 0.4028, 0.1156, 0.2816], ["Ta", 0.806, 0.146, 0.9838], ["O", 0.2666, 0.3695, 0.155], ["Y", 0.2987, 0.381, 0.5284], ["O", 0.7317, 0.8207, 0.759], ["O", 0.6977, 0.3248, 0.6363], ["O", 0.1215, 0.8701, 0.2482], ["O", 0.5088, 0.7731, 0.7718], ["O", 0.5244, 0.5636, 0.2222]]}, "run_times": ["r²SCAN and HSE06 on the channel's crystal in our DFT code (4 atoms): 11 s on 16 vCPUs (Intel Xeon).", "melt, quench and vibrations of the glass with PET-MAD, 6 runs (99 atoms): 1,159 to 2,492 s each on 4 vCPUs (AMD EPYC, Intel Xeon).", "r²SCAN relaxation of the glass in our DFT code, 6 runs (99 atoms): 208 to 518 s each on 16 vCPUs (AMD EPYC, Intel Xeon).", "levels of the glass in our DFT code, once with HSE06 and twice with dielectric-dependent PBE0, 6 runs (99 atoms): 199 to 825 s each on 16 vCPUs (AMD EPYC, Intel Xeon).", "melt and quench of the insulator on the channel with PET-MAD, 10 runs (276 atoms): 1,174 to 1,927 s each on 16 vCPUs (AMD EPYC).", "r²SCAN relaxation of the stack in our DFT code, 10 runs (366 atoms): 521 to 1,142 s each on 16 vCPUs (Intel Xeon)."]}